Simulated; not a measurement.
{"formula": "GaP", "space_group": "F-43m", "property": "relaxed structure and ground state", "method": {"name": "PBE", "program": "dft", "in_general": "The crystal is relaxed with density functional theory in a plane-wave PAW code, using PBE, a GGA functional, with spin. DFT starts from a learned potential's guess (PET-MAD or PET-OMat) where that lies near the starting structure, and from the starting structure too where the guess goes far. A few collinear magnetic orders are tried wherever a moment survives, and the relaxation keeps the starting symmetry unless such an order lowers it. All this is at 0 K, for perfectly ordered crystals, without zero-point energy, spin–orbit coupling, a Hubbard U or long-range dispersion forces."}, "values": {"volume_Å3_per_atom": 20.87, "density_g_per_cm3": 4.01, "formation_energy_eV_per_atom": -0.432, "band_gap_eV": 1.58, "least_direct_gap_eV": 1.58, "magnetic_order": "none"}, "structure": {"cell": {"a": 5.506}, "sites": [["Ga", "4a", 0, 0, 0], ["P", "4c", 0.25, 0.25, 0.25]], "relaxed_in": "PBE", "starting_structure": "a measured one from the Crystallography Open Database", "before_relaxation": {"space_group": "F-43m", "cell": {"a": 5.45}, "sites": [["Ga", "4a", 0, 0, 0], ["P", "4c", 0.25, 0.25, 0.25]]}}, "measured": ["Measured at an unlisted temperature: a = 5.450 Å (Wyckoff, Crystal Structures, volume 1, 1963; COD 9008846). The relaxed volume is 3.1% larger."], "notes_on_the_results": {"notes": ["Relaxed GaP: space group F-43m, 2 atoms in the primitive cell, 20.87 Å³ per atom, 4.01 g/cm³", "Neighbours: Ga has 4 P at 2.38 Å [GaP₄ tetrahedron]. P has 4 Ga at 2.38 Å. The shortest Ga–Ga distance is 3.89 Å.", "Formation energy: −0.432 eV per atom, from α-Ga (space group Cmce) and black P (space group Cmce; measured enthalpies start from red P or else from white P, which lies higher).", "Magnetism: no moments survive from a start with parallel spins.", "Band gap (PBE): 1.58 eV, direct, at Γ."]}, "run_times": {"this_calculation": ["PBE single point, 2 runs (2 atoms): 1 s (1,024 k-points) and 6 s (6×6×6 k-mesh, spin-polarised) on 4 vCPUs (Intel Xeon).", "PBE relaxation (2 atoms, 6×6×6 k-mesh, 5 steps): 6 s on 4 vCPUs (Intel Xeon).", "PBE single point with band energies, 3 runs (2 atoms, 6×6×6 k-mesh): from 2 s (bands at 18 k-points) to 4 s (bands at 68 k-points) on 4 vCPUs (Intel Xeon), summing to 8 s.", "Together these used 84 vCPU-seconds."]}}